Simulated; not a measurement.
{"formula": "VSi2", "space_group": "P6_422", "property": "relaxed structure and ground state", "method": {"name": "revPBE", "program": "dft", "in_general": "The crystal is relaxed with density functional theory in a plane-wave PAW code, using revPBE, a GGA functional, with spin. DFT starts from a learned potential's guess (PET-MAD or PET-OMat) where that lies near the starting structure, and from the starting structure too where the guess goes far. A few collinear magnetic orders are tried wherever a moment survives, and the relaxation keeps the starting symmetry unless such an order lowers it. All this is at 0 K, for perfectly ordered crystals, without zero-point energy, spin–orbit coupling, a Hubbard U or long-range dispersion forces."}, "values": {"volume_Å3_per_atom": 12.93, "density_g_per_cm3": 4.59, "formation_energy_eV_per_atom": -0.459, "band_gap_eV": 0.0, "magnetic_order": "none"}, "structure": {"cell": {"a": 4.586, "c": 6.39}, "sites": [["V", "3c", 0.5, 0, 0], ["Si", "6i", 0.1627, 0.3254, 0]], "relaxed_in": "revPBE", "starting_structure": "a measured one from the Crystallography Open Database", "before_relaxation": {"space_group": "P6_422", "cell": {"a": 4.573, "c": 6.374}, "sites": [["V", "3c", 0.5, 0, 0], ["Si", "6i", 0.1626, 0.3252, 0]]}}, "measured": ["Measured at an unlisted temperature: a = 4.573 Å and c = 6.374 Å (Materials Research Society Symposia Proceedings 646 N4.3.1, 2001; COD 1532198). The relaxed volume is 0.8% larger. In the measured cell, the relaxed fractional coordinates put every atom within 0.01 Å of its measured place."], "notes_on_the_results": {"notes": ["Relaxed VSi₂: space group P6_422, 9 atoms in the primitive cell, 12.93 Å³ per atom, 4.59 g/cm³", "Neighbours: V has 10 Si (4 at 2.52, 4 at 2.63 and 2 at 2.68 Å) and 4 V at 3.13 Å. Si has 5 Si (2 at 2.49, 1 at 2.58 and 2 at 2.68 Å) and 5 V (2 at 2.52, 2 at 2.63 and 1 at 2.68 Å).", "Formation energy: −0.459 eV per atom, from bcc V (space group Im-3m) and Si (space group Fd-3m).", "Magnetism: no moments. No lower state came from starting with parallel or opposed spins.", "Band gap (revPBE): none, so it is a metal. The density of states at the Fermi level, averaged over about 0.1 eV, is 0.70 per eV per atom."]}, "run_times": {"this_calculation": ["revPBE single point, 9 runs: from 3 s (9 atoms, 384 k-points, light settings) to 31 s (18 atoms, 192 k-points, spin-polarised, light settings) on 4 vCPUs (AMD EPYC), summing to 2.0 min.", "revPBE single point, 2 runs (18 atoms, 192 k-points, spin-polarised, light settings): 25 to 27 s each on 16 vCPUs (Intel Xeon).", "revPBE relaxation, 2 runs (9 atoms): 18 s (384 k-points, 5 steps) and 90 s (968 k-points, 4 steps) on 4 vCPUs.", "revPBE single point with band energies (9 atoms, 486 k-points, bands at 162 k-points): 33 s on 4 vCPUs (Intel Xeon).", "Together these used 31 vCPU-minutes."]}}